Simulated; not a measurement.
{"formula": "Rb6SbO5Cl", "space_group": "F-43m", "property": "relaxed structure and formation energy", "method": {"name": "r²SCAN+rVV10", "program": "dft"}, "notes": ["A learned potential took the relaxation's first steps, and DFT finished it. No distortion of lower symmetry was looked for, except any that an order of spins or orbitals brings, so the crystal may be unstable against one.", "The values with spin–orbit coupling rest on a further run, with no atom moved. All the others leave it out.", "The hull is built from a list of measured and predicted phases of these elements, in the same method. Most of those were relaxed by a learned potential and then loosely by DFT, which in a few left the potential's cell as it was.", "A label such as O1 counts that element's sites, in the structure's order.", "The formation energy is relative to bcc Rb, rhombohedral Sb, O₂ molecules and Cl₂ molecules.", "Our list of phases has no other structure of this formula, so none was compared.", "The gap in r²SCAN+rVV10 is typically 20 to 30% too narrow, by our tests."], "structure": {"cell": {"a": 11.309}, "sites": [["Rb", "24f", 0.238, 0, 0], ["Sb", "4c", 0.25, 0.25, 0.25], ["O", "4a", 0, 0, 0], ["O", "16e", 0.3461, 0.3461, 0.3461], ["Cl", "4d", 0.75, 0.75, 0.75]], "relaxed_in": "r²SCAN+rVV10", "before_relaxation": {"source": "a calculated one, made by putting other elements into a structure from the Materials Project or the Crystallography Open Database and relaxing it with the learned potential PET-OMat", "space_group": "F-43m", "cell": {"a": 11.559}, "sites": [["Rb", "24f", 0.2374, 0, 0], ["Sb", "4c", 0.25, 0.25, 0.25], ["O", "4a", 0, 0, 0], ["O", "16e", 0.3458, 0.3458, 0.3458], ["Cl", "4d", 0.75, 0.75, 0.75]]}}, "values": {"formation_energy_eV_per_atom": -1.635, "energy_above_hull_meV_per_atom": 84, "cohesive_energy_eV_per_atom": 3.43, "band_gap_eV": 1.44, "gap_is_direct": false, "least_direct_gap_eV": 1.49, "density_g_per_cm3": 3.44, "volume_Å3_per_atom": 27.82, "magnetic_order": "none", "formation_energy_with_spin_orbit_eV_per_atom": -1.633, "band_gap_with_spin_orbit_eV": 1.44, "least_direct_gap_with_spin_orbit_eV": 1.49, "dimensions_of_bonding": 3, "is_polar": false, "nearest_neighbours_Å": {"Sb–O": 1.88, "Rb–O": 2.69, "Rb–Cl": 4.0}, "neighbours": {"Rb": "3 O (1 at 2.69 and 2 at 2.75 Å), 4 Rb at 3.81 Å, 2 Sb at 4.00 Å and 2 Cl at 4.00 Å [distorted RbO₃Cl₂ trigonal bipyramid]", "Sb": "4 O at 1.88 Å [SbO₄ tetrahedron]", "O1": "6 Rb at 2.69 Å", "O2": "1 Sb at 1.88 Å and 3 Rb at 2.75 Å", "Cl": "12 Rb at 4.00 Å"}, "lowest_mixture_of_other_formulas": [{"formula": "Rb5SbO5", "space_group": "C2/c", "share_of_atoms": 0.846, "formation_energy_eV_per_atom": -1.617, "structure_is_by_analogy": true}, {"formula": "RbCl", "space_group": "Pm-3m", "share_of_atoms": 0.154, "formation_energy_eV_per_atom": -2.282, "structure_is_from": "the Materials Project"}], "energy_above_that_mixture_meV_per_atom": 84}, "notes_on_the_results": {"notes": ["The RbCl in the mixture lies 5 meV per atom below its usual form, which is in space group Fm-3m (COD 9009736).", "No moments survive from a start with parallel spins.", "The band gap is indirect, from L to Γ. The least direct gap lies at Γ."], "on_the_method": {"known_error": "On compounds with a large volume per atom in our tests, it missed measured formation enthalpies by 0.06 eV per atom and volumes by 1.7% on average. Its competing phases and elements may have used any of our builds. Put on one zero, their energies agreed within 0.13 meV per atom in nine of ten, but about one magnetic run in fifty ended in another state."}}, "run_times": {"relaxation_and_ground_state": ["r²SCAN+rVV10 single point, 2 runs (13 atoms): 10 s (16 k-points) and 17 s (3×3×3 k-mesh, spin-polarised) on 4 vCPUs (Intel Xeon).", "r²SCAN+rVV10 relaxation (13 atoms, 3×3×3 k-mesh, 5 steps): 27 s on 4 vCPUs (Intel Xeon).", "r²SCAN+rVV10 relaxation (13 atoms, 5×5×5 k-mesh, 2 steps): 13 s on 16 vCPUs (Intel Xeon).", "r²SCAN+rVV10 single point with band energies, 2 runs (13 atoms, 3×3×3 k-mesh): 17 s (bands at 13 k-points) and 18 s (bands at 21 k-points) on 4 vCPUs (Intel Xeon).", "r²SCAN+rVV10+SOC single point with band energies (13 atoms, 16 k-points, bands at 8 k-points): 12 s on 16 vCPUs (Intel Xeon).", "Together these used 13 vCPU-minutes."]}}